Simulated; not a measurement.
{"formula": "Re", "space_group": "P6_3/mmc", "property": "the elastic constants, and the bulk, shear and Young's moduli", "method": {"name": "small strains, starting from the crystal as relaxed in r²SCAN", "program": "our DFT code", "run_in": "r²SCAN", "as_run": ["Our DFT code strained the relaxed crystal, in r²SCAN."], "in_general": "The cell is strained slightly along each independent direction, its atoms are relaxed, and the elastic constants are read from the stresses, in the ground state's own method and magnetic order. The moduli are Hill's means for a dense polycrystal at 0 K. They say how a perfect crystal gives at first, and nothing of when it yields or breaks. Our DFT code, VASP or ABINIT gives the forces and stresses, and our own scripts fit the constants to them. Outside our DFT code they also relax the atoms, and they correct VASP's stress for its cutoff."}, "notes": ["Our DFT code strained the relaxed crystal, in r²SCAN."], "values": {"bulk_modulus_in_GPa": 388, "shear_modulus_in_GPa": 182, "Young's_modulus_in_GPa": 472}, "structure": {"cell": {"a": 2.758, "c": 4.462}, "sites": [["Re", "2c", "1/3", "2/3", 0.25]], "relaxed_in": "r²SCAN", "starting_structure": "a measured one from the Crystallography Open Database"}, "notes_on_the_results": {"notes": ["Elastic constants in GPa (atoms relaxed under strains of about 2%, x along a and y in the plane of a and b): C₁₁ = 653, C₁₂ = 290, C₁₃ = 224, C₃₃ = 710, C₄₄ = 157.", "A polycrystal, by Hill's mean: bulk modulus 388 GPa, shear modulus 182 GPa, Young's modulus 472 GPa, Poisson's ratio 0.30."]}, "run_times": {"this_calculation": ["Our DFT code, r²SCAN relaxation in a fixed cell for the elastic constants, 4 runs (2 atoms, 16,200 k-points): from 3 s (1 step) to 3.1 min (12 steps) on 16 vCPUs (AMD EPYC), summing to 4.3 min."]}}